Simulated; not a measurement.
{"formula": "LaAg3P2S8", "space_group": "C2/c", "property": "point defect", "of": {"defect": "Sr on Ag's site", "site": ["Ag", "8f", 0.1488, 0.1105, 0.7663]}, "method": {"name": "HSE06 supercell at one k-point, with the atoms held where r²SCAN left them after a search in PBEsol, and corrected for its size", "program": "VASP 6.6.1, with our DFT code for the band gap and the permittivities, and pydefect 0.10.1 for the correction"}, "notes": ["This Sr has its usual valence at a charge of +1, so at −1 the last electrons may be trapped on the host's atoms beside it. Only the nearest neighbours are listed, so longer bonds may be left out.", "The remaining notes are on the crystal's structure and ground state.", "r²SCAN puts Cu's and Ag's filled d levels too high, so such a compound's gap is typically 0.6 to 1.1 eV too narrow, and can close."], "caution": "Some of these results are doubtful; see the notes after them.", "structure": {"cell": {"a": 16.995, "b": 9.477, "c": 9.63, "beta": 123.26}, "sites": [["Ag", "4e", 0, 0.0688, 0.25], ["Ag", "8f", 0.1488, 0.1105, 0.7663], ["La", "4e", 0, 0.4631, 0.25], ["P", "8f", 0.1003, 0.2504, 0.0679], ["S", "8f", 0.0402, 0.3131, 0.5756], ["S", "8f", 0.1256, 0.0516, 0.0173], ["S", "8f", 0.1391, 0.2494, 0.3094], ["S", "8f", 0.172, 0.3988, 0.0269]], "relaxed_in": "r²SCAN", "starting_structure": "a guess, made by putting other elements into another crystal's structure, and relaxing or resizing it with learned potentials"}, "values": {"host_band_gap_eV": 3.04, "stable_charges": [1, -1], "transition_levels": [{"charges": "+1/-1", "above_valence_band_eV": 2.26, "below_conduction_band_eV": 0.78}]}, "ground_state": {"method": "r²SCAN", "program": "our DFT code", "energy_above_hull_meV_per_atom": 12, "magnetic_order": "none"}, "notes_on_the_results": {"notes": ["Charges from +1 to −1 were calculated, in a supercell of 56 atoms whose images lie 9.5 Å apart. There, at one mean-value k-point, away from Γ, VASP relaxed 13 defect structures with PBEsol, and then, with r²SCAN, the best at each charge that the defect held. A relaxation stops, often at its first step in the second functional, once it is predicted to gain under 4 meV more in the first or 8 meV in the second, and that gain is counted. One that runs out of steps may have up to 50 meV left. The size correction (after Kumagai and Oba) uses a static permittivity of 7.1 to 12.4 by axis. Of two sites it is on the one that is lowest at a charge of +1, by 0.68 eV in PBEsol. Its other charges were started only there, and on another site its levels may differ.", "VASP then ran HSE06 on four of the defect's structures and on the perfect cell, with the atoms held. Those are the states that were stable in r²SCAN or might become so, and the hybrid hasn't tested any other charge. The valence-band top is the perfect cell's highest level, moved by r²SCAN's step from its k-point to the true top, and the gap of 3.0 eV is HSE06's by our DFT code.", "As the Fermi level rises through the gap, the defect's charge goes from +1 to −1. (+1/−1) lies 2.26 eV above the valence-band top and 0.78 eV below the conduction-band bottom. It takes more than one electron at once (negative U), and there the charge 0 lies 0.41 eV higher.", "Counting from the valence-band top, the study from r²SCAN's energies, in the same gap, has (+1/−1) at 2.22 eV. Not all of that study's levels are settled.", "At a charge of +1, it has 6 S at 2.80 to 3.22 Å and 1 Ag at 3.29 Å, where Ag had 4 S at 2.57 to 2.71 Å and 1 Ag at 2.98 Å. At a charge of −1, it has 6 S at 2.86 to 3.17 Å and 1 Ag at 3.31 Å, where Ag had 4 S at 2.57 to 2.71 Å and 1 Ag at 2.98 Å, and one Ag atom has moved 1.3 Å off its site.", "Much of the conduction-band bottom lies on La, whose 4f levels r²SCAN misplaces, so the defect's levels are less sure than usual.", "HSE06 often makes so wide a gap too narrow, by a few tenths of an eV or, in the widest, by over 2 eV, so levels may lie further from one edge or both than is given, and one just inside the true gap may be missed."], "on_the_method": {"known_error": "Twenty donors' levels were 0.13 eV from measured ones on average, but the eight deeper than 0.1 eV were 0.3 off and the worst 1.2."}}, "run_times": {"this_property": ["Our DFT code, r²SCAN single point (28 atoms, 16 k-points): 10 s on 4 vCPUs (AMD EPYC).", "Our DFT code, HSE06 single point with band energies (28 atoms, 16 k-points, bands at 4 k-points): 3.6 min on 32 vCPUs (Intel Xeon).", "Our DFT code, r²SCAN single point with band energies (28 atoms, 3×3×3 k-mesh, bands at 4 k-points): 15 s on 16 vCPUs (Intel Xeon).", "Our DFT code, r²SCAN DFPT Γ-point phonons, permittivity and Born charges with their ground state (28 atoms, 3×3×3 k-mesh, further k-points of its own for the field's response): 4.0 min on 16 vCPUs (Intel Xeon).", "pydefect, finite-size charge corrections, 22 runs: 2 to 3 s each on 4 vCPUs (AMD EPYC), summing to 56 s.", "Its runs, timed or not, include those on the perfect crystal, and the semilocal search for the defect's structures."]}}